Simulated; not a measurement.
{"formula": "SrCa4O5", "space_group": "C2/m", "property": "band gap", "method": {"name": "HSE06, without phonons or spin–orbit coupling, but for the values that name the coupling", "program": "dft", "known_error": "In our tests on four oxides of alkali or alkaline-earth metals to which it gave over 4 eV, HSE06 was 1.0 to 1.7 eV narrower than the measured band gap."}, "notes": ["Coordinates of k are in the reciprocal axes of the conventional cell.", "In hindsight, the tests on four oxides probably overstate HSE06's error by about a fifth, since for Li₂O and CaO they set its indirect gap against a measured one that is probably direct. With its direct gaps for those two, HSE06 is about 0.8 to 1.35 eV too narrow."], "structure": {"cell": {"a": 11.429, "b": 3.44, "c": 8.452, "beta": 119.5}, "sites": [["Sr", "2a", 0, 0, 0], ["Ca", "4i", 0.1979, 0, 0.7962], ["Ca", "4i", 0.399, 0, 0.5953], ["O", "2c", 0, 0, 0.5], ["O", "4i", 0.2039, 0, 0.3082], ["O", "4i", 0.3951, 0, 0.1074]], "relaxed_in": "r²SCAN", "starting_structure": "a calculated one from the Alexandria database"}, "values": {"band_gap_eV": 5.16, "gap_type": "indirect", "valence_top_at": "Γ", "conduction_bottom_at": "zone-boundary point k = (1, 0, 0)", "least_direct_gap_eV": 5.48, "least_direct_gap_at": "zone-boundary point k = (0.5, 0.5, 0)", "band_gap_with_spin_orbit_eV": 5.15}, "ground_state": {"method": "r²SCAN", "program": "dft", "energy_above_hull_meV_per_atom": 20, "band_gap_eV": 4.08, "magnetic_order": "none"}, "notes_on_the_results": {"notes": ["The gap with spin–orbit coupling is HSE06's, less the 0.01 eV that the coupling takes from the gap in r²SCAN on this structure."]}, "run_times": {"this_property": ["HSE06 single point (10 atoms, 36 k-points): 13 s on 16 vCPUs (Intel Xeon).", "r²SCAN+SOC single point with band energies (10 atoms, 81 k-points, with a search for the band edges): 86 s on 16 vCPUs (AMD EPYC).", "Together these used 26 vCPU-minutes.", "Of these, the runs added for a study of the band edges with spin–orbit coupling used 23 vCPU-minutes."]}}